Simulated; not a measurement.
{"formula": "ErAuPb", "space_group": "F-43m", "property": "relaxed structure and formation energy", "method": {"name": "r²SCAN", "program": "our DFT code", "known_error": "On compounds of trivalent lanthanides with 4f in the core in our tests, it missed measured volumes by 1.5% and five formation enthalpies by 0.1 eV per atom on average. Its competing phases and elements may have used one too. Put on one zero, their energies agreed within 0.13 meV per atom in nine of ten, but about one magnetic run in fifty ended in another state."}, "notes": ["A learned potential took the relaxation's first steps, and DFT finished it. No distortion of lower symmetry was looked for, except any that an order of spins or orbitals brings, so the crystal may be unstable against one.", "The values with spin–orbit coupling rest on a further run, with no atom moved. All the others leave it out. The coupling's change in the states at the Fermi level is from a coarse mesh of k-points, which in our tests left it up to 0.06 per eV per atom off.", "The hull is built from a list of measured and predicted phases of these elements, in the same method. Most of those were relaxed by a learned potential and then loosely by DFT, which in a few left the potential's cell as it was.", "Er is calculated as trivalent, with its 4f electrons held in the core, so their moment and levels are left out. Its PAW file is pslibrary's, regenerated with an added f projector that was set by agreement with VASP.", "Its values with spin–orbit coupling are our DFT code's without it, plus the changes that VASP finds in r²SCAN, since our DFT code can't add it with our PAW files that hold 4f electrons in the core."], "caution": "Some of these results are doubtful; see the notes after them.", "values": {"formation_energy_eV_per_atom": -0.802, "energy_above_hull_meV_per_atom": 0, "band_gap_eV": 0.0, "states_at_fermi_level_per_eV_per_atom": 0.04, "unenhanced_sommerfeld_coefficient_mJ_per_K2_per_mol_of_atoms": 0.09, "density_g_per_cm3": 12.4, "volume_Å3_per_atom": 25.51, "magnetic_order_without_4f_moments": "none", "formation_energy_with_spin_orbit_eV_per_atom": -0.8, "band_gap_with_spin_orbit_eV": 0.0, "states_at_fermi_level_with_spin_orbit_per_eV_per_atom": 0.06, "dimensions_of_bonding": 3, "is_polar": false, "nearest_neighbours_Å": {"Au–Pb": 2.92, "Er–Au": 2.92}, "neighbours": {"Er": "4 Au at 2.92 Å and 6 Pb at 3.37 Å", "Au": "4 Er at 2.92 Å and 4 Pb at 2.92 Å", "Pb": "4 Au at 2.92 Å and 6 Er at 3.37 Å"}, "lowest_mixture_of_other_formulas": [{"formula": "Er2Au2Pb", "space_group": "P4_2/mnm", "share_of_atoms": 0.833, "formation_energy_eV_per_atom": -0.875, "structure_is_by_analogy": true}, {"formula": "Pb", "share_of_atoms": 0.167}], "energy_above_that_mixture_meV_per_atom": -73}, "measured": ["Measured at an unlisted temperature: a = 6.694 Å (Marazza et al., Journal of the Less Common Metals, 1988; COD 1510128). The relaxed volume is 2.0% larger.", "Measured: volume 25.00 Å³/atom (diffraction)."], "structure": {"cell": {"a": 6.739}, "sites": [["Er", "4a", 0, 0, 0], ["Au", "4c", 0.25, 0.25, 0.25], ["Pb", "4b", 0.5, 0.5, 0.5]], "relaxed_in": "r²SCAN", "before_relaxation": {"source": "a measured one from the Crystallography Open Database", "space_group": "F-43m", "cell": {"a": 6.694}, "sites": [["Er", "4a", 0, 0, 0], ["Au", "4c", 0.25, 0.25, 0.25], ["Pb", "4b", 0.5, 0.5, 0.5]]}}, "notes_on_the_results": {"notes": ["The states at the Fermi level are averaged over about 0.1 eV. Its bands overlap so little that this average may be what gives it most of them, so they and the Sommerfeld coefficient are only rough.", "The formation energy is relative to hcp Er (with weak ferromagnetic 5d moments in r²SCAN; another order or stacking of that metal may lie slightly lower), fcc Au and fcc Pb.", "Learned potentials relaxed some other structures of this formula and put them higher, and DFT didn't calculate them. The nearest are in space groups P6_3mc and P6_3/mmc, and are estimated to lie about 115 and 130 meV per atom higher.", "The relaxed crystal is itself among the listed phases, one from the Materials Project, and the Materials Project or the COD lists a sample in its space group.", "Formation energies here have false steps from one lanthanide to the next. The energy above the hull mostly cancels these steps. These calculations overstate the lanthanides' contraction. In our r²SCAN tests against measured cells, insulators' volumes were typically 2% too large with Pr or Nd and 1 to 2% too small with Dy to Tm, against 0.5% too large with Y, La or Lu.", "No lower state came from starting with parallel spins.", "Any gap is under 0.05 eV, as the valence and conduction bands touch or nearly do. They are at most 0.01 eV apart.", "In VASP's r²SCAN it has no gap with spin–orbit coupling, as the valence and conduction bands overlap by at least 0.14 eV. Without it there is none, as they touch.", "Its bands, in r²SCAN, touch or overlap only slightly, and that functional can close a real gap.", "In r²SCAN the crystal came out without moments, but a metal with much Er can have a lower state with weak 5d moments, as the element has. Its formation energy, and any height above the hull, would then be slightly too high."]}, "run_times": {"relaxation_and_ground_state": ["Our DFT code, r²SCAN single point, 4 runs (3 atoms): from 4 s (432 k-points, light settings) to 7 s (432 k-points, spin-polarised, light settings) on 4 vCPUs (AMD EPYC), summing to 23 s.", "Our DFT code, r²SCAN relaxation, 2 runs (3 atoms): 9 s (8×8×8 k-mesh, 4 steps) and 21 s (14×14×14 k-mesh, 6 steps) on 4 vCPUs (AMD EPYC).", "Our DFT code, r²SCAN single point with band energies, 4 runs (3 atoms, 8×8×8 k-mesh): from 7 s (bands at 108 k-points) to 11 s (bands at 298 k-points) on 4 vCPUs (AMD EPYC), summing to 32 s."]}}